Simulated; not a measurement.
{"formula": "AgCu2F6", "space_group": "P2_1/c", "property": "magnetic ground state among collinear orders", "method": {"name": "r²SCAN", "program": "dft", "known_error": "On insulators without a U in our tests, it told rightly whether a magnet has a net moment or is an antiferromagnet in 124 of 135, missed measured ordered moments by 0.4 μB on average, and gave an order to 9 of 22 that really have none. Its competing phases and elements may have used any of our builds. Put on one zero, their energies agreed within 0.13 meV per atom in nine of ten, but about one magnetic run in fifty ended in another state."}, "notes": ["The moments are spins alone, and a site's is that within a sphere whose radius is about 0.4 of its atom's shortest bond.", "A label such as F2 counts that element's sites, in the structure's order."], "caution": "Some of these results are doubtful; see the notes after them.", "values": {"magnetic_order": "antiferromagnetic", "kind_of_order_is_decided_in_this_method": true, "net_moment_μB_per_formula_unit": 0.0, "site_moments_μB": {"Ag": [0.52, -0.52], "Cu": [0.72, -0.72], "F2": [0.03, -0.03]}, "list_of_orders_from_another_structure_or_filling": [{"order": "the ground state's order (spins opposed in all of the Ag–Cu pairs at 3.40 Å, all of the Cu–Cu pairs at 3.48 Å, half at 3.73 Å and half of the Ag–Ag pairs at 4.72 Å)", "energy_meV_per_magnetic_atom": -15.1}, {"order": "spins opposed in all of the Ag–Cu pairs at 3.40 Å, none of the Cu–Cu pairs at 3.48 Å, all at 3.73 Å and none of the Ag–Ag pairs at 4.72 Å", "energy_meV_per_magnetic_atom": -10.9}, {"order": "spins opposed in half of the Ag–Cu pairs at 3.40 Å, all of the Cu–Cu pairs at 3.48 Å, all at 3.73 Å and none of the Ag–Ag pairs at 4.72 Å", "energy_meV_per_magnetic_atom": -10.1}, {"order": "Ag opposed to Cu (spins opposed in all of the Ag–Cu pairs at 3.40 Å, none of the Cu–Cu pairs at 3.48 Å, none at 3.73 Å and none of the Ag–Ag pairs at 4.72 Å)", "energy_meV_per_magnetic_atom": -2.2}, {"order": "parallel spins", "energy_meV_per_magnetic_atom": 0}]}, "structure": {"cell": {"a": 4.755, "b": 4.683, "c": 10.713, "beta": 108.1}, "sites": [["Ag", "2a", 0, 0, 0], ["Cu", "4e", 0.3371, 0.0031, 0.3306], ["F", "4e", 0.0591, 0.2106, 0.8346], ["F", "4e", 0.2869, 0.6756, 0.9823], ["F", "4e", 0.4147, 0.198, 0.1885]], "relaxed_in": "r²SCAN", "starting_structure": "a calculated one from the Alexandria database"}, "ground_state": {"method": "r²SCAN", "program": "dft", "energy_above_hull_meV_per_atom": 15}, "notes_on_the_results": {"notes": ["By their coarse meshes of k-points, the list's energies can be several meV off.", "The runs in the list of orders had another structure, spin state or filling of the orbitals than the ground state, so their energies don't measure the coupling of its spins.", "The crystal's relaxation began in space group P4_2/mnm with 18 atoms in the primitive cell, and didn't keep that symmetry.", "Spins are opposed in all of the Ag–Cu pairs at 3.40 Å and in all of the Cu–Cu pairs at 3.48 Å. The spins form alternating (100) layers, 1.5 Å apart. In the usual tetragonal axes of the undistorted crystal, they are (101) layers.", "This is the lowest state found from 32 collinear starts. The list's distances and energies, per Ag or Cu atom, are from rougher runs with fewer k-points, on one structure from earlier in the search, far from the final one. With the two compared states relaxed and with the full k-points, this state lies 30 meV per Ag or Cu atom below parallel spins. The list leaves out further states, from −5.7 up. In the list, the states at −10.9, −10.1, −2.2 and 0 are metals.", "This order ends lower than in the list, after a relaxation that strains the crystal by up to 7.1% and shifts atoms by up to 0.19 Å.", "Parallel spins gain 48 meV per Ag or Cu atom by a distortion that changes the crystal's symmetry, to which an opposed order led, and the comparison allows for that.", "Without a U, the gap in r²SCAN of a compound with moments on an open d shell can be several times too narrow."]}}